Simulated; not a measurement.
{"formula": "La3Ni", "space_group": "Cmcm", "property": "magnetic ground state among collinear orders", "method": {"name": "r²SCAN", "program": "dft", "known_error": "On metals with no moment on V to Ni or in an f shell in our tests, it told rightly whether a magnet has a net moment or is an antiferromagnet in 4 of 7, gave moments to 7 of 18 that have no magnetic order, and made weak magnets' moments several times too large. Its competing phases and elements may have used any of our builds. Put on one zero, their energies agreed within 0.13 meV per atom in nine of ten, but about one magnetic run in fifty ended in another state."}, "notes": ["The moments are spins alone, and a site's is that within a sphere whose radius is about 0.4 of its atom's shortest bond.", "A label such as La1 counts that element's sites, in the structure's order."], "caution": "Some of these results are doubtful; see the notes after them.", "values": {"magnetic_order": "ferrimagnetic", "kind_of_order_is_decided_in_this_method": false, "net_moment_μB_per_formula_unit": 0.07, "magnetisation_T": 0.006, "site_moments_μB": {"La1": -0.04, "La2": 0.06}, "spin_polarisation_at_fermi_level_percent": -10, "list_of_orders": [{"order": "weak moments", "energy_meV_per_magnetic_atom": 0}, {"order": "no moments", "energy_meV_per_magnetic_atom": 6.6}]}, "structure": {"cell": {"a": 3.837, "b": 12.51, "c": 10.298}, "sites": [["La", "4c", 0, 0.0945, 0.25], ["La", "8f", 0, 0.3579, 0.072], ["Ni", "4c", 0, 0.7681, 0.25]], "relaxed_in": "r²SCAN", "starting_structure": "a calculated one from the Alexandria database"}, "ground_state": {"method": "r²SCAN", "program": "dft", "energy_above_hull_meV_per_atom": 22}, "notes_on_the_results": {"notes": ["By their coarse meshes of k-points, the list's energies can be several meV off.", "The polarisation is averaged over about 0.1 eV, and is negative since it favours the minority spin.", "Another structure of this formula, one from the Materials Project in space group Pnma, lies 22 meV per atom below the crystal.", "The magnetic order is undecided, since a rougher run with opposed spins, which are slight within the atomic spheres, ended near or below parallel spins and wasn't followed up. The values are for the lowest of the other states. Spins are parallel out to 3.67 Å, and opposed in all of the La1–La2 pairs at 3.77 Å and in none of the La1–La1 pairs at 3.84 Å. DFT often gives a metal weak moments that the real one lacks, so this one's may not be real.", "No state is clearly lower than this one, of those found from nine collinear starts. The list's distances and energies, per La, are from rougher runs with fewer k-points, on the structure relaxed from parallel spins. With the two compared states relaxed and with the full k-points, the best other state whose large spins aren't parallel, which has no moments, lies 6.5 meV per La higher. One rougher run, whose opposed spins are slight within the atomic spheres, ended 0.1 meV per La above parallel spins, and isn't counted among the other states. So parallel spins may lead by less or not at all."]}}